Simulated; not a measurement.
{"formula": "Sr6Y2Al4O15", "space_group": "C2", "property": "point defect", "of": {"defect": "interstitial H"}, "method": {"name": "HSE06 supercell at one k-point, with the atoms held where r²SCAN left them after a search in PBEsol, and corrected for its size", "program": "VASP 6.6.1, with our DFT code for the band gap and the permittivities, and pydefect 0.10.1 for the correction", "known_error": "Hydrogen's levels were 0.09 eV from measured ones on average in eight semiconductors, though in wide gaps it came out deep where a shallow state is also seen."}, "notes": ["Charges from +1 to −1 were calculated, in a supercell of 81 atoms whose images lie 9.6 Å apart. There, at one k-point, VASP relaxed eleven defect structures with PBEsol, and then, with r²SCAN, the best at each charge that the defect held. A relaxation stops, often at its first step in the second functional, once it is predicted to gain under 4 meV more in the first or 8 meV in the second, and that gain is counted. One that runs out of steps may have up to 50 meV left. The size correction (after Kumagai and Oba) uses a static permittivity of 12 to 21 by axis.", "Only a few of its possible places were calculated, so a lower one may have been missed. Only the nearest neighbours are listed, so longer bonds may be left out.", "The remaining notes are on the crystal's structure and ground state.", "The gap in r²SCAN is typically 20 to 30% too narrow, by our tests."], "caution": "Some of these results are doubtful; see the notes after them.", "structure": {"cell": {"a": 17.58, "b": 5.733, "c": 7.697, "beta": 90.75}, "sites": [["Sr", "2a", 0, 0, 0], ["Sr", "2b", 0, 0.9351, 0.5], ["Sr", "4c", 0.1591, 0.5644, 0.9671], ["Sr", "4c", 0.1733, 0.5451, 0.5042], ["Y", "4c", 0.157, 0.0404, 0.2463], ["Al", "4c", 0.0131, 0.5004, 0.2267], ["Al", "4c", 0.1907, 0.0521, 0.7561], ["O", "2a", 0, 0.5037, 0], ["O", "4c", 0.0432, 0.2159, 0.272], ["O", "4c", 0.0706, 0.6136, 0.6918], ["O", "4c", 0.0883, 0.7039, 0.2589], ["O", "4c", 0.1371, 0.0324, 0.9481], ["O", "4c", 0.1592, 0.0398, 0.5372], ["O", "4c", 0.2399, 0.3199, 0.7667], ["O", "4c", 0.2393, 0.3293, 0.2269]], "relaxed_in": "r²SCAN", "starting_structure": "a calculated one from the Materials Project"}, "values": {"host_band_gap_eV": 5.72, "stable_charges": [1, -1], "transition_levels": [{"charges": "+1/-1", "above_valence_band_eV": 3.87, "below_conduction_band_eV": 1.85}]}, "ground_state": {"method": "r²SCAN", "program": "our DFT code", "energy_above_hull_meV_per_atom": 0, "magnetic_order": "none"}, "notes_on_the_results": {"notes": ["VASP then ran HSE06 on four of the defect's structures and on the perfect cell, with the atoms held. Those are the states that were stable in r²SCAN or might become so, and the hybrid hasn't tested any other charge. The valence-band top is the perfect cell's highest level, moved by r²SCAN's step from its k-point to the true top, and the gap of 5.7 eV is HSE06's by our DFT code.", "As the Fermi level rises through the gap, the defect's charge goes from +1 to −1. (+1/−1) lies 3.87 eV above the valence-band top and 1.85 eV below the conduction-band bottom. It takes more than one electron at once (negative U), and there the charge 0 lies 1.43 eV higher.", "Counting from the valence-band top, the study from r²SCAN's energies, in the same gap, has (+1/−1) at 3.80 eV.", "At a charge of +1, it has 1 O at 0.99 Å. At a charge of −1, it has 2 Al at 1.84 to 2.55 Å and 2 Sr at 2.64 Å.", "HSE06 often makes so wide a gap too narrow, by a few tenths of an eV or, in the widest, by over 2 eV, so levels may lie further from one edge or both than is given, and one just inside the true gap may be missed."]}, "run_times": {"this_property": ["Our DFT code, r²SCAN single point (27 atoms, 24 k-points): 18 s on 4 vCPUs (Intel Xeon).", "Our DFT code, HSE06 single point with band energies (27 atoms, 15 k-points, bands at 3 k-points): 6.9 min on 16 vCPUs (Intel Xeon).", "Our DFT code, r²SCAN single point with band energies (27 atoms, 50 k-points, bands at 4 k-points): 35 s on 16 vCPUs (Intel Xeon).", "Our DFT code, r²SCAN DFPT Γ-point phonons, permittivity and Born charges with their ground state (27 atoms, 24 k-points, 48-point k-mesh for the field's response in a reduced basis): 33 min on 16 vCPUs (Intel Xeon).", "pydefect, finite-size charge corrections, 21 runs: 2 to 4 s each on 4 vCPUs, summing to 54 s.", "Its runs, timed or not, include those on the perfect crystal, and the semilocal search for the defect's structures."]}}